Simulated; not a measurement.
{"formula": "Ti3FePd2Al3", "space_group": "P-62m", "property": "magnetocrystalline anisotropy and orbital moments", "method": {"name": "r²SCAN with spin–orbit coupling, in the projected form, by second variation, summed by tetrahedra, without the spins' canting", "program": "dft", "known_error": "On 20 ferromagnetic metals in our tests, given their measured structures and orders, it had the measured easy direction for 16 and the anisotropy constant within a factor of two for 10, but another order can reverse its sign. r²SCAN has no unique form for spins that can tilt. On 60 random magnets with small cells, in the DFT code but with smearing, older PAW data and coarser k-meshes, the spin–orbit part in its multicollinear form, which we trust less, differed from the projected form's by a median of 21%, and had the other sign for 6."}, "notes": ["The anisotropy is for 0 K, and includes the dipolar energy. We haven't tested the orbital moments against measurements.", "The remaining notes are on the crystal's structure and ground state.", "r²SCAN puts the magnetic metals Cr, Fe and Co too low in energy beside many of their compounds, so one that has been made can seem unstable, most of all where that element is among its competing phases.", "r²SCAN can give a metal moments that are too large, or that the real one lacks, and can choose the wrong order."], "values": {"anisotropy_constant_MJ_per_m3": -0.16, "anisotropy_energy_meV_per_magnetic_atom": -0.13, "easy_plane_at_right_angles_to": "c", "direction_is_clear_of_the_k_point_error": true, "spin_magnetisation_T": 0.14, "orbital_moments_μB": {"spins along c": {"Ti": -0.005, "Fe": 0.014, "Pd": 0.005}, "spins along a": {"Ti": 0.0, "Fe": 0.019, "Pd": 0.006}}}, "structure": {"cell": {"a": 7.313, "c": 2.914}, "sites": [["Ti", "3f", 0.2598, 0, 0], ["Fe", "1b", 0, 0, 0.5], ["Pd", "2c", "1/3", "2/3", 0], ["Al", "3g", 0.6169, 0, 0.5]], "relaxed_in": "r²SCAN", "starting_structure": "a calculated one from the Alexandria database"}, "ground_state": {"method": "r²SCAN", "program": "dft", "energy_above_hull_meV_per_atom": 53, "magnetic_order": "ferrimagnetic"}, "notes_on_the_results": {"notes": ["Spin–orbit coupling is added to the collinear state by second variation. In r²SCAN the spin moments within atomic spheres are Ti 0.50, Fe −1.06, Pd 0.11 μB. The magnetic atoms are taken to be those of Fe.", "The spins lie in the plane at right angles to c. Along c they cost 0.132 meV per magnetic atom more, so K = −0.157 MJ/m³, to within about 0.040 from the k-points and how they are summed.", "In meV per magnetic atom, the energy along a less that along c is made of −0.146 from spin–orbit coupling in second variation with smearing, +0.000 from removing the smearing and +0.014 from the dipolar fields between the atoms (without a sample's shape). Half the change in each element's spin–orbit energy is Ti +0.053, Fe −0.024, Pd −0.173, Al +0.001. That splits what two elements cause together equally between them, and would add up to the first part if second order were exact.", "Orbital moments are means over a site's atoms, projected on orthogonalised (Löwdin) atomic orbitals, in second variation, and positive where parallel to the atom's spin.", "The anisotropy field 2|K|/M would be 2.87 T, but no field, magnetic hardness or energy product is given as a value where μ₀M is under 0.2 T.", "The dipolar part is summed over the spin density of the run without spin–orbit coupling. It leaves out each atom's field on itself, taking an atom to be all the points that lie nearest to it. With touching spheres as the atoms, it would be +0.017 meV per magnetic atom, in place of +0.014.", "In its projected form, r²SCAN sees the spin density only along the direction that is being tested, so a tilt of the spins away from that direction has no exchange field. Symmetry lets the spins cant when they lie along some of these directions. The projected form leaves out the energy of that canting, which can exceed the whole anisotropy, and reverse its sign.", "The finest k-mesh has 2,600 points. The directions' energies are summed on it by tetrahedra, which have no smearing but converge more slowly with the k-mesh. The density, the spin and orbital moments and the elements' shares have a Gaussian smearing of 0.1 eV. The PAW data and the cutoff, of 561 eV, are the defaults of the DFT code."]}, "run_times": {"this_property": ["r²SCAN single point (9 atoms, 325 k-points, spin-polarised): 48 s on 4 vCPUs (Intel Xeon).", "NumPy and SciPy, dipolar sum over the spin density: 7 s on 4 vCPUs (Intel Xeon).", "r²SCAN single point with force-theorem magnetic anisotropy, continued from the converged state (9 atoms, 325 k-points, 2,600-point k-mesh for the non-self-consistent bands, spin-polarised): 5.3 min on 4 vCPUs (Intel Xeon).", "Together these used 25 vCPU-minutes."]}}